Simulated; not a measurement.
{"formula": "ScNiIn2", "space_group": "I4/mmm", "property": "optical response and colour of a metal", "method": {"name": "r²SCAN", "program": "dft", "known_error": "In our tests on 21 metals, its reflectance near 633 nm missed the measured one by 4 percentage points in the median, but by 19 to 28 in copper, TiN and AuAl₂, and in an earlier test by 38 in VN."}, "notes": ["The spectrum is that of independent particles, without local fields or spin–orbit coupling. The free electrons' damping isn't calculated, but taken as 0.1 eV. The transitions between bands are smeared by 0.1 eV, and their lifetimes, which would smooth peaks and dips, are left out.", "A reflectance is a flat surface's at normal incidence, and the colour is that of its mirror reflection in daylight. They and ε are means over polarisations. The film is free-standing and has that mean ε, and the sunlight is AM1.5G. The sphere is far smaller than the wavelength, and a value for a range is a mean over photon energy.", "The lowest plasmon is taken as the first energy at which ε₁ rises through zero with an ε₂ under 2, or under 5 if that zero is sharp. The strongest peak of energy loss can lie far higher. Over 8 eV ε₁ often grazes zero, so the plasmon can be many eV wide, and another zero could have counted. Its energy hasn't been tested against measurement."], "caution": "The crystal's structure or ground state is in some doubt; see the notes after the results.", "values": {"unscreened_plasma_energy_of_free_electrons_eV": 4.6, "least_unscreened_plasma_energy_over_polarisations_eV": 4.52, "polarisation_of_plasmon_and_onset": "none, as they are those of the mean ε", "lowest_plasmon_eV": 12.73, "interband_onset_eV": null, "reflectance_percent": {"450 nm": 55, "550 nm": 57, "633 nm": 61, "650 nm": 61}, "permittivity_at_633_nm": {"ε1": -5.5, "ε2": 21}, "interband_ε2": {"0.5 eV": 72, "0.75 eV": 49, "1 eV": 30, "1.25 eV": 33, "1.5 eV": 31, "2 eV": 21, "3 eV": 15, "5 eV": 7.5}, "plasmonic_quality_−ε1/ε2_at_633_nm": 0.26, "colour_CIELAB": {"L*": 81, "a*": 1, "b*": 3, "C*": 3}, "sunlight_absorbed_by_an_opaque_piece_percent": 37, "daylight_through_a_10_nm_film_percent": 22, "width_of_hyperbolic_range_eV": 0.0, "absorption_of_a_small_sphere_in_water_um2_per_um3": {"400 to 700 nm": 15, "700 to 1350 nm": 4.6}, "mean_interband_ε2_from_800_to_2500_nm": 40}, "structure": {"cell": {"a": 4.401, "c": 15.624}, "sites": [["Sc", "4e", 0, 0, 0.1435], ["Ni", "4d", 0, 0.5, 0.25], ["In", "4c", 0, 0.5, 0], ["In", "4e", 0, 0, 0.3439]], "relaxed_in": "r²SCAN", "starting_structure": "a calculated one from the Alexandria database"}, "ground_state": {"method": "r²SCAN", "program": "dft", "energy_above_hull_meV_per_atom": 46, "magnetic_order": "none"}, "notes_on_the_results": {"notes": ["The free electrons' plasma energy is 4.60 eV (4.5 across c and 4.8 along c). With the transitions between bands, the lowest plasmon lies at 12.73 eV, where the mean ε₁ rises through zero and ε₂, with the free electrons' part, is 0.47.", "The mean ε₂ of the transitions between bands is already over 1 at 0.3 eV, the lowest energy that is looked at, so no onset is given. A clear window, in which it stays under 1 just above the plasmon, is looked for only where the plasmon lies under 5 eV.", "At 633 nm, depending on the polarisation, it reflects 63% across c and 57% along c, a contrast of 6 points.", "The absorption of a small sphere of it in water has no strong, clear peak between 0.5 and 5 eV, but rises to 70 μm² per μm³ by 5 eV. The sphere's plasmon needs ε₁ near −3.5 and a small ε₂.", "The remaining notes are on the crystal's structure and ground state.", "Another structure of this formula, one built by analogy with a form of YNiIn₂, in space group Cmcm, lies 32 meV per atom below the crystal."]}, "run_times": {"this_property": ["r²SCAN single point with independent-particle optics (8 atoms, 400 k-points, 200-point k-mesh for the optics, 122 bands, k·p interpolation between the k-points): 43 s on 4 vCPUs (AMD EPYC)."]}}